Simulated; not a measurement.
{"step": "Ni(CH2CHCH2)(Cp)* → Ni(cyclo[CCHCHCHCH])(CH2CHCH2)* + H*", "covered_by": "Si*, 18 in the cell, or 15.6 a nm²", "abbreviations": {"Cp": "cyclopentadienyl, C5H5"}, "face": "NiSi₂(111)", "about": "Part of a network of reactions for the thermal atomic layer deposition of NiSi2 on itself. The slab was cut from the crystal at rev-vdW-DF2's lattice (a = 5.437 Å), and is 10.9 Å thick, with its lowest 50% of atoms held and Si outermost. In rev-vdW-DF2 it had the lowest surface energy of 18 endings of 9 low-index faces that aren't polar, each in its smallest cell, at chemical potentials midway between those of the film's equilibria with its two neighbouring solids. In rev-vdW-DF2's tests of this slab with Cl, CO and an adatom, a finer k-mesh than the energies' moved an energy of adsorption by up to 0.02 eV (2.5%), a wider cell (where the site was the same) by 0.009 eV (1.1%), and more held layers by 0.01 eV (1.2%), where the percentages are of those energies' mean size.", "method": "Plane-wave PAW DFT in our DFT code. rev-vdW-DF2 made the structures and vibrations, from starts that learned potentials proposed, and r²SCAN+rVV10, optB88-vdW and RPBE are single points on those structures. optB88-vdW is close kin to rev-vdW-DF2, so their agreement shows little. RPBE has no dispersion, so it binds large fragments too weakly, to the slab and to each other. A star marks what is adsorbed. Energies are electronic, with no zero-point energy unless they say so. PET-MAD ran with D3 dispersion. The slab is Ni36Si72, with its lowest 54 atoms held, in a cell of 1.15 nm² by 32.5 Å, with a dipole correction. Its k-mesh is 2×2 shifted for structures and 3×3 shifted for energies, which are extrapolated from a Gaussian smearing of 0.2 eV. Each energy had a search for lower electronic states. rev-vdW-DF2's also tested for a magnet, and the other methods have spin only where it found one. In a bond or a structure the slab's atoms are marked (s) and the layer's (l), and z is from the slab's highest atom under the layer alone. Atoms count as bonded within 1.22 times the sum of their covalent radii plus 0.1 Å, and hollows of different stacking aren't told apart. Wavenumbers are with the slab held still, so by the reduced mass the stretch of a bond to one of its atoms is too low, by up to about half where that atom is much the lighter. The layer is held still too, so the stretch of a heavy atom's bond to one of its light atoms can be several times too low. The layer serves as the surface. Its atoms stay near their places in the lowest arrangement found in which all touch the slab, and none of the slab's moves by over about 1.8 Å. Each energy is taken against that layer alone. Whatever the equation names is added to the whole layer. Whether such a layer would form, or last at a process's temperature, isn't tested here. Each reactant and product is at its lowest found, in a cell of its own with the whole layer. But Ni(CH2CHCH2)(Cp)* was sought by landing the free molecule, so a lower form may lie behind a barrier. A path may pass through such a form, and the values still count from the given one.", "the_layer_alone_in_rev-vdW-DF2": {"copies_by_their_bonds": {"Si to 1 Ni and 3 Si": 9, "Si to 1 Si": 9}, "contacts_of_bonding_length_between_copies": {"Si–Si": 27}}, "search": "The learned potential PET-MAD began 18 scans and 40 guesses with the bonds half made, and refined the lowest. Another search began from a low pose of Ni(CH2CHCH2)(Cp)* that DFT had relaxed. DFT tried only the lowest few paths, and a lower one may exist. Moves between sites are taken to be faster than the step.", "known_errors": ["Against 15 barriers of small molecules on Ru, Rh, Ir and NiAl, derived from measurements (three are those of functionals that match molecular beams, one of them RPBE), the mean absolute error was 0.41 eV (46% of the mean size) in rev-vdW-DF2, 0.50 (55%) in r²SCAN+rVV10, 0.35 (39%) in optB88-vdW and 0.16 (18%) in RPBE. On average rev-vdW-DF2 put the 7 from the gas 0.56 eV (77%) too low, the 5 splittings on the surface 0.29 eV (31%) too low and the 3 recombinations 0.28 eV (22%) too high. In rev-vdW-DF2, 29 differences between them of over 0.2 eV (0.87 on average) were 58% off, and 86% had the right sign. So rev-vdW-DF2 missed our pass mark (0.2 eV and 25%, with differences under 50% off and 85% right in sign). RPBE met it. Trends between faces are barely tested. No measured case had a halogen, a precursor or a large ligand, or was on Mo or a silicide.", "In all 26 whole reactions that were checked against tabulated enthalpies (of metal halides, carbonyls and RuO₄), all four methods put the way from the gaseous precursor to the film too far uphill, by a mean 1.6 to 1.9 eV a molecule (47% to 57% of the mean size). Their spread doesn't show this error, and how it's shared among the steps is unknown.", "That check is of clean faces. Among spectators only two values were checked, water's binding among O on Ru and CO's barrier to burning among O on Rh (with 0.44 of a layer, against the measured 0.5), and the mean absolute error was 0.18 eV (20% of the mean size) in rev-vdW-DF2, 0.33 (37%) in r²SCAN+rVV10, 0.18 (21%) in optB88-vdW and 0.27 (30%) in RPBE. These are too few for a pass.", "A lower arrangement may exist. A fragment that is no step's reactant has seldom had such a start.", "Of 161 random states and tops on covered faces, a search twice as long from another seed found one lower by over 0.1 eV for 29 (18%), by 1.12 eV at most, and only a higher one for 25. It found one for 1 of the 2 that had none.", "In 14 random cases with no spin in the narrower cells, VASP's r²SCAN+rVV10 gave the saddles' heights over their two ends within 0.008 eV of this program's on average (1.0% of their mean size), and 0.04 eV at worst."], "outcome": "The top is a saddle that was converged on DFT's forces, with a negative curvature along its mode. DFT relaxations from its two sides gave the structures before and after it. Those could stop at 0.05 eV/Å, so either may be a shelf and no true minimum.", "top_above_the_reactants_eV": {"covered": {"rev-vdW-DF2": 0.23, "r²SCAN+rVV10": 0.44, "optB88-vdW": 0.28, "RPBE": 0.91, "range": "0.68 eV, 146% of their mean size (0.21 eV without RPBE)"}}, "top_above_the_free_molecule_eV": {"covered": {"rev-vdW-DF2": -0.81, "r²SCAN+rVV10": -0.92, "optB88-vdW": -1.07, "RPBE": 0.45, "range": "1.52 eV, 187% of their mean size (0.26 eV without RPBE)", "signs": "differ, but only by RPBE's"}, "clean": {"rev-vdW-DF2": -0.73, "r²SCAN+rVV10": -0.84, "optB88-vdW": -0.82, "RPBE": 0.73}}, "rise_of_the_top_from_the_clean_face_eV": {"rev-vdW-DF2": -0.08, "r²SCAN+rVV10": -0.08, "optB88-vdW": -0.25, "RPBE": -0.29, "range": "0.21 eV, 120% of their mean size (0.17 eV without RPBE)", "signs": "agree"}, "rates": {"about": "By transition-state theory, at kT/h over the highest in free energy of the top and the two sides, with no tunnelling, diffusion or count of equivalent paths. Where two fragments meet, a constant is per site, and is to be multiplied by both coverages. The adsorbate's atoms vibrate harmonically on a rigid slab, with imaginary modes and those under 50 cm⁻¹ raised to that, which understates the entropy of what is loosely bound. They leave out the layer's own vibrations and the entropy of its arrangements. The products apart have no energy here, so no rise to them is counted.", "°C": [200, 300, 400], "forward": {"rev-vdW-DF2_zero_point_change_to_the_top_eV": -0.13, "rev-vdW-DF2_prefactor_over_the_top_at_300_°C_per_s": "2.6e+11", "log10_rate_constant_per_s": {"rev-vdW-DF2": [10.3, 10.5, 10.7], "r²SCAN+rVV10": [8.1, 8.7, 9.1], "optB88-vdW": [9.7, 10.0, 10.3], "RPBE": [3.1, 4.6, 5.6], "range": [7.2, 5.9, 5.1], "range_without_RPBE": [2.2, 1.8, 1.6]}}, "from_the_gas": {"about": "Of an ideal gas that is trapped at every collision, and then either leaves or takes this step, on 15 sites a nm².", "collisions_per_site_and_s_at_10_Pa": [6300.0, 5700.0, 5300.0], "log10_chance_per_collision": {"rev-vdW-DF2": [0.0, 0.0, -0.1], "r²SCAN+rVV10": [0.0, 0.0, 0.0], "optB88-vdW": [0.0, 0.0, 0.0], "RPBE": [-9.8, -9.1, -8.5], "range": [9.8, 9.1, 8.5], "range_without_RPBE": [0.0, 0.0, 0.1]}}}, "in_rev-vdW-DF2": {"apart": {"Ni(CH2CHCH2)(Cp)*": "C to 1 Si", "H*": "H to 1 Si"}, "along_the_path": {"before": {"eV_against_the_top_on_the_structures_mesh": -0.01, "parting_C14–H15_Å": 1.2, "bonded": "C to 1 Si (×2)"}, "top": {"eV_against_the_top_on_the_structures_mesh": 0.0, "parting_C14–H15_Å": 1.39, "bonded": "C to 1 Si (×2)"}, "after": {"eV_against_the_top_on_the_structures_mesh": -0.56, "parting_C14–H15_Å": 2.49, "bonded": "C to 1 Si (×2)"}}, "at_the_top": {"bonds_to_the_slab_Å": {"C7–Si(l)": [1.92], "C14–Si(l)": [1.92]}, "own_bonds_Å": {"Ni1–C2": 1.96, "Ni1–C5": 1.96, "C2–C5": 1.42, "C5–C7": 1.51, "Ni1–C10": 2.17, "Ni1–C12": 2.1, "C10–C12": 1.4, "Ni1–C14": 2.04, "C12–C14": 1.48, "Ni1–H15": 1.58, "C14–H15": 1.39, "Ni1–C16": 2.12, "C14–C16": 1.48, "Ni1–C18": 2.19, "C10–C18": 1.44, "C16–C18": 1.4}, "bader_charge_e": -1.25, "bader_charges_e": {"Ni1": 0.46, "C2": -0.14, "C5": -0.09, "C7": -0.64, "C10": -0.09, "C12": -0.11, "C14": -0.69, "C16": -0.11, "C18": -0.08}, "work_function_eV": {"the_layer_alone": 4.77, "with_it": 3.91}, "wavenumbers_cm-1": "205i 46 59 68 111 127 171 195 235 269 278 345 399 411 464 488 541 570 623 680 695 737 764 795 832 836 851 858 875 897 904 989 1024 1038 1040 1110 1115 1121 1181 1214 1257 1350 1356 1373 1380 1431 1461 1658 2873 2937 2979 2985 3065 3119 3122 3132 3144", "structure_Å": "Ni1 0.00 0.00 5.65; C2 0.58 -1.85 5.91; H3 0.11 -2.27 6.81; H4 0.48 -2.48 5.02; C5 1.67 -0.96 6.04; H6 1.98 -0.69 7.06; C7 2.81 -0.87 5.05; H8 3.49 -1.73 5.18; H9 3.42 0.03 5.25; C10 -0.58 1.84 6.64; H11 -0.11 2.31 7.50; C12 -0.22 2.06 5.30; H13 0.58 2.70 4.94; C14 -1.09 1.23 4.43; H15 -0.22 0.20 4.10; C16 -2.03 0.57 5.37; H17 -2.82 -0.12 5.07; C18 -1.69 0.93 6.68; H19 -2.21 0.60 7.58; Si(l) 2.47 -0.79 3.16; Si(l) -1.40 1.47 2.56"}}, "notes": ["Ni(CH2CHCH2)(Cp)* is bound differently on the clean face (Ni to 1 Si; C to 1 Si), so the two faces' values are of unlike states.", "Ni(CH2CHCH2)(Cp)* is taken as it lands from the gas, with no full bond from its Ni to the slab. A form with one may be much lower, and may be the one in which it lands on another face.", "The two faces' tops are bound in unlike ways, so their difference includes a change of path."], "notes_on_the_results": {"doubts": ["Ni(CH2CHCH2)(Cp)* moves an atom of the slab or the layer by 1.41 Å, so it doesn't simply lie on the face as that was cut.", "The top moves an atom of the slab or the layer by 1.5 Å, so it doesn't simply lie on the face as that was cut."]}, "run_times": ["a search for a fragment's layers with the learned potential PET-MAD (129 atoms): 3,088 s on 16 vCPUs (AMD EPYC).", "anneals by molecular dynamics, and relaxations with a learned potential, and not DFT (126 atoms): 99 s on one shared H100.", "relaxations with a learned potential, and not DFT (126 atoms): 1 s on one shared H100.", "rev-vdW-DF2 relaxation of a slab in our DFT code, 2 runs (126 atoms): 65 to 89 s each on 16 vCPUs (AMD EPYC).", "rev-vdW-DF2 single point on a slab in our DFT code, with a search for lower electronic states, 4 runs (126 to 145 atoms): 61 to 946 s each on 16 vCPUs (AMD EPYC, Intel Xeon).", "a search for a fragment's poses with the learned potential PET-MAD (145 atoms): 1,147 s on 16 vCPUs (AMD EPYC).", "a search for a step's saddles with the learned potential PET-MAD, 2 runs (145 atoms): 2,957 to 3,623 s each on 16 vCPUs (AMD EPYC).", "rev-vdW-DF2 search for a saddle and its ends in our DFT code, with the learned potential PET-MAD choosing the steps, 2 runs (145 atoms): 1,110 to 3,018 s each on 16 vCPUs (AMD EPYC, Intel Xeon).", "r²SCAN+rVV10 single point on a slab in our DFT code, with a search for lower electronic states, 2 runs (126 to 145 atoms): 226 to 257 s each on 16 vCPUs (AMD EPYC).", "optB88-vdW single point on a slab in our DFT code, with a search for lower electronic states, 2 runs (126 to 145 atoms): 77 to 178 s each on 16 vCPUs (AMD EPYC, Intel Xeon).", "RPBE single point on a slab in our DFT code, with a search for lower electronic states, 2 runs (126 to 145 atoms): 45 to 94 s each on 16 vCPUs (AMD EPYC, Intel Xeon).", "rev-vdW-DF2 force constants of an adsorbate by finite differences in our DFT code, 4 runs (145 atoms): 646 to 1,260 s each on 16 vCPUs (AMD EPYC, Intel Xeon)."]}